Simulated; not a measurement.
{"formula": "TiTa3Nb6", "space_group": "P2_1/m", "property": "altermagnetism and spin splitting", "method": {"name": "r²SCAN", "program": "dft", "known_error": "Its classing of a given order agreed with a second analysis for all 137 antiferromagnets in our tests, so it is as sure as the calculated order and structure."}, "notes": ["The values leave out spin–orbit coupling."], "caution": "The crystal's structure or ground state is in some doubt; see the notes after the results.", "values": {"is_altermagnet": false, "largest_spin_moment_within_a_sphere_μB": 0.42}, "structure": {"cell": {"a": 8.109, "b": 4.667, "c": 9.867, "beta": 106.13}, "sites": [["Ti", "2e", 0.0452, 0.25, 0.404], ["Ta", "2e", 0.2544, 0.25, 0.9988], ["Ta", "2e", 0.4434, 0.25, 0.5976], ["Ta", "2e", 0.6548, 0.25, 0.2021], ["Nb", "2e", 0.149, 0.25, 0.7023], ["Nb", "2e", 0.3507, 0.25, 0.3002], ["Nb", "2e", 0.5494, 0.25, 0.8972], ["Nb", "2e", 0.7485, 0.25, 0.5042], ["Nb", "2e", 0.8509, 0.25, 0.7991], ["Nb", "2e", 0.9513, 0.25, 0.0976]], "relaxed_in": "r²SCAN", "starting_structure": "a calculated one from the Alexandria database"}, "ground_state": {"method": "r²SCAN", "program": "dft", "energy_above_hull_meV_per_atom": 24, "magnetic_order": "antiferromagnetic", "kind_of_order_is_decided_in_this_method": false}, "notes_on_the_results": {"notes": ["In the calculated order, spins are opposed in all of the Ti–Ti pairs at 3.22 Å. The real crystal's pattern can be another.", "It isn't an altermagnet, since an inversion takes one spin's atoms to the other's, which makes the two spins' bands the same at every k-point. None of the orders that were searched is one.", "The remaining notes are on the crystal's structure and ground state.", "The magnetic order is undecided, since the lowest states are too close to rank with confidence. DFT often gives a metal weak moments that the real one lacks, so this one's may not be real."]}}